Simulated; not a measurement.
{"formula": "C4H6O4Zn", "space_group": "P2_1/c", "property": "spin–orbit splittings at the band edges", "method": {"name": "r²SCAN with spin–orbit coupling", "program": "dft", "known_error": "In our tests on 11 semiconductors with no atom heavier than tellurium, r²SCAN's split-off energies were typically 5% under the measured ones (in Carrier and Wei, arXiv:cond-mat/0403409), while its gaps are usually too narrow, and its spin splittings have had only one test against measurement (Sakano et al., arXiv:1205.3005)."}, "notes": ["The bands, and so the gap, were made self-consistent with spin–orbit coupling, with no atom moved.", "The crystal has an inversion, which with time reversal keeps every level twofold, so no band's spins are split.", "Coordinates of k are in the reciprocal axes of the conventional cell.", "The remaining notes are on the crystal's structure and ground state.", "The gap in r²SCAN+rVV10 is typically 20 to 30% too narrow, by our tests."], "values": {"r²SCAN_gap_without_the_coupling_eV": 5.5, "r²SCAN_gap_with_the_coupling_eV": 5.5, "valence_top_at": "near k = (0, 0.17, 0)", "conduction_bottom_at": "near k = (0.37, 0, 0.29)", "valence_spin_splitting_meV": 0, "valence_spin_splitting_coefficient_α_eV_Å": 0, "conduction_spin_splitting_meV": 0, "conduction_spin_splitting_coefficient_α_eV_Å": 0}, "structure": {"cell": {"a": 14.358, "b": 4.753, "c": 8.945, "beta": 102.69}, "sites": [["Zn", "4e", 0.2499, 0.1752, 0.319], ["H", "4e", 0.0141, 0.6638, 0.8467], ["H", "4e", 0.0608, 0.6618, 0.5207], ["H", "4e", 0.1068, 0.5016, 0.9837], ["H", "4e", 0.3797, 0.8066, 0.6548], ["H", "4e", 0.4271, -0.0541, 0.2943], ["H", "4e", 0.4842, 0.6191, 0.6378], ["C", "4e", 0.0794, 0.7015, 0.9338], ["C", "4e", 0.1501, 0.6509, 0.3606], ["C", "4e", 0.3525, 0.106, 0.0758], ["C", "4e", 0.4164, 0.6034, 0.6727], ["O", "4e", 0.1358, 0.1079, 0.829], ["O", "4e", 0.2218, 0.7232, 0.8317], ["O", "4e", 0.2799, 0.2055, 0.1167], ["O", "4e", 0.3688, 0.1743, 0.9472]], "relaxed_in": "r²SCAN+rVV10", "starting_structure": "a measured one from the Crystallography Open Database"}, "ground_state": {"method": "r²SCAN+rVV10", "program": "dft", "energy_above_hull_meV_per_atom": 104, "magnetic_order": "none"}, "notes_on_the_results": {"notes": ["Without the coupling, neither edge is a threefold level that lies clear of the other bands, so no split-off energy is given.", "The remaining notes are on the crystal's structure and ground state.", "Its volume ends 10% smaller than in the measured structure from which it began. The calculation leaves out thermal and zero-point expansion."]}, "run_times": {"this_property": ["r²SCAN single point, 2 runs (60 atoms): 9 s (18 k-points) and 20 s (80 k-points) on 16 vCPUs (AMD EPYC).", "r²SCAN single point with band energies, 3 runs (60 atoms, 18 k-points): from 13 s (bands at 17 k-points) to 21 s (bands at 42 k-points) on 16 vCPUs (AMD EPYC), summing to 53 s.", "r²SCAN+SOC single point with band energies (60 atoms, 18 k-points, with a search for the band edges over many further k-points): 44 s on 16 vCPUs (AMD EPYC).", "Together these used 34 vCPU-minutes."]}}